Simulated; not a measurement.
{"formula": "Hg2InAlCl4", "space_group": "Cm", "property": "band gap", "method": {"name": "HSE06, without phonons or spin–orbit coupling, but for the values that name the coupling", "program": "dft", "known_error": "In our tests on 150 semiconductors to which it gave 1 to 4 eV, HSE06 missed the measured gap by 0.3 eV on average, and was up to about 1 eV too narrow in ionic ones."}, "notes": ["HSE06's band edges were sought on its k-mesh, at points where the ground state's bands lie at or near their edges, and where its own levels pointed to a narrower gap. So a place that symmetry doesn't fix is usually taken from those bands, and is only rough.", "The change that spin–orbit coupling makes to the gap is from HSE06 made self-consistent with it.", "In our tests on 16 gaps under 4 eV, HSE06 with the coupling was 0.2 eV narrower than measured on average, and it can be 1 eV narrower in an ionic crystal.", "Coordinates of k are in the reciprocal axes of the conventional cell."], "values": {"band_gap_eV": 1.0, "gap_type": "indirect", "valence_top_at": "zone-boundary point k = (0, 1, 0.5)", "conduction_bottom_at": "near k = (0.14, 0.6, −0.5)", "least_direct_gap_eV": 1.15, "least_direct_gap_at": "zone-boundary point k = (0, 1, 0.5)", "band_gap_with_spin_orbit_eV": 0.82, "least_direct_gap_with_spin_orbit_eV": 0.94}, "structure": {"cell": {"a": 5.962, "b": 12.504, "c": 6.323, "beta": 97.09}, "sites": [["Hg", "4b", 0, 0.2267, 0], ["In", "2a", 0.0304, 0, 0.1781], ["Al", "2a", 0.5447, 0, 0.6496], ["Cl", "2a", 0.4909, 0, 0.9831], ["Cl", "2a", 0.906, 0, 0.6501], ["Cl", "4b", 0.4038, 0.1412, 0.4962]], "relaxed_in": "r²SCAN+rVV10", "starting_structure": "a calculated one from the Alexandria database"}, "ground_state": {"method": "r²SCAN+rVV10", "program": "dft", "energy_above_hull_meV_per_atom": 59, "band_gap_eV": 0.95, "band_gap_with_spin_orbit_eV": 0.76, "magnetic_order": "none"}, "notes_on_the_results": {"notes": ["At their nearest, the two edges' k-points lie 0.25 Å⁻¹ apart.", "The remaining notes are on the crystal's structure and ground state.", "The crystal's relaxation began in space group P1 with 8 atoms in the primitive cell, and ended within 0.03 Å of the higher symmetry of space group Cm."]}, "run_times": {"this_property": ["HSE06 single point with band energies, 2 runs (8 atoms): 11 s (3×3×3 k-mesh, bands at 4 k-points) and 46 s (72 k-points, bands at 7 k-points) on 16 vCPUs.", "HSE06+SOC single point with band energies (8 atoms, 3×3×3 k-mesh, bands at 4 k-points): 77 s on 16 vCPUs (AMD EPYC).", "Together these used 36 vCPU-minutes."]}}